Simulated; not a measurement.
{"formula": "BiPaSe4", "space_group": "P2/m", "property": "one free layer's structure and bands, and the energy to peel it off the crystal", "method": {"name": "r²SCAN+rVV10, with HSE06 for the gap that is marked so", "program": "dft", "known_error": "In our tests its exfoliation energies lay within the wide scatter of measurements for three crystals and 35% under the one measurement for a fourth, the gaps of 11 monolayers were on average a fifth narrower than tunnelling spectra give on a substrate (which itself narrows them), and the ionisation energies of three dichalcogenides were within 0.15 eV of the usual values on a substrate, so that with the narrow gaps their affinities came out 0.4 to 0.6 eV too large, while wide-gap BN's ionisation energy was 1.5 eV too small. Those tests were all without HSE06."}, "notes": ["X lies along the layer's a, and Y along its b.", "The layer's other figures leave out spin–orbit coupling.", "The shortest contact between the crystal's layers is Se–Se.", "The layer was relaxed with about 14 Å of vacuum between its images, keeping its symmetry, and wasn't tested for distortions or unstable vibrations. Its cell is converged to about 0.3% by its stress, with any steps made between relaxations in fixed cells.", "The space group and the ground state are the bulk crystal's, as are the sizes of the errors in the later notes, though their warnings about the method hold for the layer too.", "The remaining notes are on the crystal's structure and ground state.", "Few compounds of Pa have been made, so a missing competing phase is likelier than usual.", "Without spin–orbit coupling, the gap in r²SCAN+rVV10 of a compound of Pb, Bi or Po can be far wider than the real one, as it is in PbTe and Bi₂Te₃.", "With spin–orbit coupling a gap in r²SCAN+rVV10 is usually too narrow, so it needn't be nearer the real one than the gap without."], "caution": "Some of these results are doubtful; see the notes after them.", "structure": {"free_layer": {"layer_group_in_its_standard_setting": "p2/m11", "cell": {"a": 4.171, "b": 7.151, "gamma": 90.0}, "columns": ["element", "x", "y", "height_Å"], "atoms": [["Bi", 0.0, 0.0, 0.0], ["Pa", 0.5, 0.5, 0.0], ["Se", 0.5, 0.1862, -1.569], ["Se", 0.0, 0.6511, -1.542], ["Se", 0.0, 0.3489, 1.542], ["Se", 0.5, 0.8138, 1.569]], "relaxed_in": "r²SCAN+rVV10"}, "bulk_crystal": {"cell": {"a": 6.153, "b": 4.171, "c": 7.151, "beta": 89.79}, "sites": [["Bi", "1a", 0, 0, 0], ["Pa", "1f", 0, 0.5, 0.5], ["Se", "2m", 0.2503, 0, 0.6502], ["Se", "2n", 0.2558, 0.5, 0.1852]], "relaxed_in": "r²SCAN+rVV10", "starting_structure": "a calculated one from the Alexandria database"}}, "values": {"exfoliation_energy_meV_per_Å2": 15.7, "exfoliation_energy_meV_per_atom": 78, "layer_band_gap_eV": 1.51, "layer_gap_is_direct": false, "layer_least_direct_gap_eV": 1.62, "layer_valence_top_at": "Y", "layer_conduction_bottom_at": "S", "layer_band_gap_hse06_eV": 2.16, "layer_band_gap_with_spin_orbit_eV": 1.31, "layer_ionisation_energy_eV": 6.43, "layer_electron_affinity_eV": 4.91, "layer_magnetic_order": "none", "layer_thickness_between_outermost_nuclei_Å": 3.14, "layer_strain_when_freed_percent": 0.0, "layer_spacing_in_the_crystal_Å": 6.15, "shortest_contact_between_layers_Å": 3.74}, "ground_state": {"method": "r²SCAN+rVV10", "program": "dft", "energy_above_hull_meV_per_atom": 9, "magnetic_order": "none"}, "notes_on_the_results": {"notes": ["Where the edges lie is less sure than the gap, since other valleys may come close.", "In HSE06, by the DFT code, at the same positions and without spin–orbit coupling, the layer's gap is 2.16 eV, indirect by 0.19 eV. The crystal's gap in HSE06 is 2.02 eV.", "In the DFT code's r²SCAN+rVV10, the layer's gap is 1.31 eV with spin–orbit coupling and 1.51 eV without."]}, "run_times": {"this_property": ["r²SCAN+rVV10 single point, 10 runs (6 atoms): from 9 s (120 k-points) to 18 s (24 k-points, cell with vacuum) on 4 vCPUs, summing to 2.2 min.", "r²SCAN+rVV10 relaxation in a fixed cell (6 atoms, 24 k-points, cell with vacuum, 4 steps): 22 s on 4 vCPUs (AMD EPYC).", "r²SCAN+rVV10 single point with band energies, 3 runs (6 atoms, cell with vacuum): from 9 s (18 k-points, bands at 51 k-points) to 12 s (18 k-points, bands at 53 k-points) on 16 vCPUs (AMD EPYC), summing to 31 s.", "r²SCAN+rVV10 single point with band energies (6 atoms, 24 k-points, bands at 36 k-points, cell with vacuum): 28 s on 4 vCPUs (AMD EPYC).", "HSE06 single point with band energies, 2 runs (6 atoms): 99 s (96 k-points, bands at 4 k-points) and 2.7 min (18 k-points, bands at 6 k-points, cell with vacuum) on 16 vCPUs (AMD EPYC).", "r²SCAN+rVV10+SOC single point with band energies, 2 runs (6 atoms, 12 k-points, cell with vacuum): 12 s (with a search for the band edges over many further k-points) and 13 s (bands at 12 k-points) on 16 vCPUs (AMD EPYC).", "Together these used 96 vCPU-minutes."]}}